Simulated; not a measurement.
{"material": "amorphous Ga₀.₆Nb₀.₄O₁.₉ on Si", "family": "amorphous insulators on silicon, germanium and other cubic channels", "design": {"channel": "Si", "host": "Ga", "guest": "Nb", "share": 0.4, "nitrogen": 0}, "what": "one cell of amorphous Ga₀.₆Nb₀.₄O₁.₉", "formula": "Ga23Nb15O72", "method": "Quenched from the melt with the learned potential PET-MAD, which also gave the vibrations, and relaxed with its cell in r²SCAN (our DFT code). The gap with vibrations is from one snapshot, so its difference from the gap at rest is noisy. A gap is at Γ. It passes over one filled level for every 20 anions, and up to as many empty ones that are spread over fewer than ten atoms. The optical permittivity is from r²SCAN in VASP.", "check_against_measurements": {"summary": "This method failed its check, against internal photoemission from one group on 12 channels and photoemission from seven groups on silicon. Between channels, a change in the insulator's conduction edge over the channel's valence edge was 0.68 eV off (root mean square), where 0.5 was allowed and predicting no change gives 0.70. A change of insulator was 0.69 eV off for electrons, against 0.64, and 0.87 for holes, against 0.92. Without silica, both were about twice as far off as predicting no change. Against internal photoemission, the conduction edges of insulators other than silica lay 0.5 eV too low on silicon, on average, and 0.5 eV too high on germanium. Barriers for holes were 0.7 eV too high on average, and Al₂O₃'s and HfO₂'s on silicon 0.9 to 2.3 eV too high. Nine of the alloy channels weren't compared, SiGe among them. The channel's gap, which the barrier for electrons subtracts, is unchecked, as are the density, the permittivity and the bonds.", "properties": {}}, "caveats": ["By our own rule, a cell is partly crystallised if its cations' strongest Bragg peak is over half a perfect crystal's. Glassy ones have 0.15 to 0.4 of it, and some lie between.", "The hybrid's gaps of these glasses can miss those of real films by about 2 eV either way. Silica's is 9.9 eV against a measured 8.9 (Afanas'ev and Stesmans, 2000)."], "quench_ps": 15.0, "partly_crystallised": false, "density_g_cm3": 4.299, "optical_permittivity_zz": 3.571, "gap_ev": {"r2scan": 3.907, "hse06": 4.942, "dielectric_dependent_pbe0": 5.996, "dielectric_dependent_pbe0_with_vibrations": 5.743}, "cations": {"Ga": {"anions_around": 4.478, "median_bond_angstrom": 1.879}, "Nb": {"anions_around": 5.933, "median_bond_angstrom": 1.99}}, "largest_force_left_ev_angstrom": 0.054, "structure_from_learned_potential": {"lattice_angstrom": [[11.757, 0.0, 0.0], [0.0, 11.757, 0.0], [0.0, 0.0, 11.757]], "sites_fractional": [["Nb", 0.8352, 0.5829, 0.4154], ["O", 0.629, 0.7001, 0.875], ["O", 0.7397, 0.8445, 0.7424], ["Nb", 0.5617, 0.0195, 0.3772], ["Ga", 0.3809, 0.5159, 0.3635], ["Nb", 0.1163, 0.7127, 0.0303], ["O", 0.8947, 0.4146, 0.4123], ["Ga", 0.7258, 0.8141, 0.3816], ["Ga", 0.7997, 0.9287, 0.1764], ["O", 0.6069, 0.4377, 0.9779], ["Ga", 0.9939, 0.0172, 0.5067], ["O", 0.3517, 0.0714, 0.7662], ["O", 0.697, 0.5309, 0.4618], ["Ga", 0.4991, 0.1088, 0.7981], ["Ga", 0.0276, 0.2514, 0.0656], ["Ga", 0.1193, 0.7614, 0.7647], ["O", 0.0956, 0.2762, 0.4579], ["O", 0.8995, 0.1498, 0.5484], ["Ga", 0.4383, 0.7881, 0.4127], ["O", 0.9187, 0.5894, 0.5584], ["O", 0.4752, 0.3944, 0.3848], ["O", 0.5433, 0.4391, 0.595], ["O", 0.0717, 0.873, 0.1064], ["Nb", 0.965, 0.7445, 0.5728], ["O", 0.2109, 0.985, 0.925], ["O", 0.4103, 0.7868, 0.8307], ["Ga", 0.2536, 0.6694, 0.5468], ["O", 0.416, 0.9769, 0.4277], ["O", 0.5027, 0.696, 0.0864], ["O", 0.5558, 0.7236, 0.6405], ["O", 0.5662, 0.196, 0.676], ["O", 0.1163, 0.4351, 0.2457], ["O", 0.7318, 0.6188, 0.067], ["O", 0.8893, 0.3123, 0.107], ["Nb", 0.582, 0.812, 0.767], ["Nb", 0.2394, 0.4294, 0.1229], ["O", 0.7455, 0.6824, 0.2986], ["O", 0.9128, 0.923, 0.5988], ["O", 0.1637, 0.7025, 0.2255], ["O", 0.8735, 0.9261, 0.9276], ["Ga", 0.2565, 0.9723, 0.4275], ["O", 0.1432, 0.3455, 0.0337], ["O", 0.8664, 0.5247, 0.2454], ["O", 0.2061, 0.8832, 0.7108], ["Nb", 0.197, 0.0337, 0.7619], ["Nb", 0.8367, 0.3655, 0.2483], ["O", 0.8199, 0.7497, 0.4859], ["O", 0.0694, 0.8115, 0.9118], ["O", 0.2792, 0.7798, 0.0477], ["O", 0.7309, 0.9588, 0.3163], ["Ga", 0.457, 0.3182, 0.6446], ["O", 0.4591, 0.6296, 0.4424], ["O", 0.4189, 0.799, 0.2534], ["Ga", 0.3467, 0.6372, 0.8188], ["O", 0.3488, 0.5509, 0.2162], ["O", 0.7152, 0.2878, 0.5231], ["Nb", 0.5959, 0.602, 0.9937], ["O", 0.4456, 0.5483, 0.8993], ["O", 0.2373, 0.5582, 0.4298], ["O", 0.5191, 0.2115, 0.9129], ["O", 0.6796, 0.8633, 0.101], ["O", 0.9793, 0.6538, 0.0742], ["O", 0.1854, 0.9174, 0.3002], ["Ga", 0.121, 0.571, 0.3198], ["O", 0.1521, 0.0332, 0.5346], ["O", 0.5301, 0.996, 0.2217], ["O", 0.1595, 0.1765, 0.6964], ["O", 0.8989, 0.8125, 0.2221], ["O", 0.3486, 0.27, 0.5433], ["Ga", 0.2047, 0.1937, 0.5472], ["Ga", 0.8457, 0.6643, 0.1655], ["Ga", 0.9372, 0.2753, 0.4666], ["Nb", 0.4708, 0.3643, 0.9244], ["O", 0.2037, 0.5663, 0.0549], ["O", 0.2991, 0.3286, 0.2684], ["Ga", 0.3259, 0.6994, 0.1744], ["Nb", 0.0558, 0.828, 0.2978], ["O", 0.4005, 0.3563, 0.782], ["Ga", 0.1644, 0.2619, 0.3135], ["O", 0.5814, 0.8457, 0.4281], ["Ga", 0.3291, 0.8786, 0.9341], ["O", 0.8977, 0.0346, 0.1222], ["O", 0.3513, 0.6068, 0.6592], ["O", 0.2647, 0.1476, 0.3877], ["Ga", 0.6244, 0.3928, 0.4411], ["O", 0.4578, 0.9349, 0.0068], ["O", 0.299, 0.8042, 0.4809], ["Ga", 0.9577, 0.1023, 0.249], ["O", 0.7885, 0.0802, 0.7363], ["O", 0.0253, 0.9974, 0.7987], ["O", 0.5283, 0.173, 0.3814], ["O", 0.557, 0.967, 0.779], ["O", 0.6678, 0.0408, 0.5151], ["O", 0.3725, 0.3662, 0.0468], ["O", 0.0361, 0.1269, 0.9779], ["Nb", 0.0217, 0.9703, 0.9797], ["O", 0.0822, 0.1862, 0.2046], ["O", 0.9766, 0.9904, 0.3513], ["O", 0.9578, 0.772, 0.7318], ["Ga", 0.4965, 0.5873, 0.5913], ["Nb", 0.5247, 0.8649, 0.1269], ["Ga", 0.3926, 0.2538, 0.3826], ["O", 0.0007, 0.661, 0.3589], ["O", 0.0539, 0.8337, 0.4623], ["O", 0.197, 0.6601, 0.8584], ["Nb", 0.868, 0.94, 0.7624], ["O", 0.6882, 0.3599, 0.2862], ["O", 0.886, 0.221, 0.3222], ["O", 0.1186, 0.6824, 0.6202], ["Nb", 0.7178, 0.1524, 0.6049]]}, "structure_after_r2scan": {"lattice_angstrom": [[11.571, 0.221, 0.166], [0.221, 11.681, -0.04], [0.166, -0.04, 11.864]], "sites_fractional": [["Nb", 0.8312, 0.5863, 0.4167], ["O", 0.6299, 0.684, 0.8646], ["O", 0.7393, 0.8411, 0.7651], ["Nb", 0.561, 0.0213, 0.3722], ["Ga", 0.3875, 0.521, 0.3628], ["Nb", 0.1211, 0.7074, 0.0322], ["O", 0.8913, 0.4187, 0.4108], ["Ga", 0.7352, 0.8239, 0.374], ["Ga", 0.799, 0.9339, 0.1659], ["O", 0.6196, 0.431, 0.9652], ["Ga", 0.9901, 0.0085, 0.5085], ["O", 0.3459, 0.0742, 0.7687], ["O", 0.6911, 0.5367, 0.4704], ["Ga", 0.4962, 0.1075, 0.788], ["Ga", 0.0344, 0.25, 0.0709], ["Ga", 0.119, 0.7614, 0.7686], ["O", 0.0803, 0.2779, 0.4615], ["O", 0.8957, 0.1428, 0.551], ["Ga", 0.4409, 0.793, 0.4069], ["O", 0.9181, 0.5927, 0.5564], ["O", 0.4738, 0.3938, 0.3919], ["O", 0.5439, 0.4355, 0.5959], ["O", 0.07, 0.8736, 0.112], ["Nb", 0.9635, 0.7461, 0.576], ["O", 0.2076, 0.9844, 0.9265], ["O", 0.4131, 0.7812, 0.8296], ["Ga", 0.2588, 0.6717, 0.5476], ["O", 0.4126, 0.9785, 0.4225], ["O", 0.5007, 0.6964, 0.0795], ["O", 0.5704, 0.723, 0.6338], ["O", 0.5596, 0.197, 0.6664], ["O", 0.1183, 0.4333, 0.2509], ["O", 0.7332, 0.6168, 0.066], ["O", 0.8925, 0.3167, 0.1095], ["Nb", 0.5787, 0.807, 0.7633], ["Nb", 0.2515, 0.4212, 0.126], ["O", 0.7415, 0.6838, 0.3011], ["O", 0.9058, 0.9206, 0.6061], ["O", 0.1682, 0.7003, 0.2207], ["O", 0.87, 0.9315, 0.9383], ["Ga", 0.2522, 0.9696, 0.428], ["O", 0.1556, 0.3376, 0.0414], ["O", 0.8712, 0.5283, 0.2482], ["O", 0.2063, 0.8821, 0.7146], ["Nb", 0.191, 0.035, 0.764], ["Nb", 0.8372, 0.3696, 0.2507], ["O", 0.8206, 0.7563, 0.4829], ["O", 0.0709, 0.812, 0.9176], ["O", 0.2808, 0.7788, 0.0454], ["O", 0.7262, 0.9689, 0.3062], ["Ga", 0.4466, 0.3227, 0.6433], ["O", 0.4632, 0.6339, 0.4393], ["O", 0.4205, 0.7986, 0.2494], ["Ga", 0.3509, 0.6301, 0.8166], ["O", 0.3563, 0.5464, 0.2157], ["O", 0.7282, 0.2872, 0.5215], ["Nb", 0.6014, 0.5956, 0.9874], ["O", 0.4461, 0.5435, 0.9044], ["O", 0.2405, 0.5626, 0.4292], ["O", 0.5286, 0.2058, 0.9016], ["O", 0.6809, 0.861, 0.0997], ["O", 0.9809, 0.6542, 0.0758], ["O", 0.1828, 0.9145, 0.3029], ["Ga", 0.1275, 0.5727, 0.3186], ["O", 0.1465, 0.0325, 0.5353], ["O", 0.5219, 1.0, 0.2175], ["O", 0.1498, 0.1766, 0.697], ["O", 0.8917, 0.8146, 0.2246], ["O", 0.3367, 0.2768, 0.5468], ["Ga", 0.1921, 0.1958, 0.5475], ["Ga", 0.842, 0.664, 0.1658], ["Ga", 0.9163, 0.2752, 0.4723], ["Nb", 0.4806, 0.3606, 0.92], ["O", 0.2131, 0.5597, 0.0556], ["O", 0.3025, 0.3227, 0.2663], ["Ga", 0.3401, 0.6937, 0.1635], ["Nb", 0.0537, 0.826, 0.2954], ["O", 0.3991, 0.3592, 0.7854], ["Ga", 0.1579, 0.2703, 0.3179], ["O", 0.5844, 0.8494, 0.4208], ["Ga", 0.3295, 0.8779, 0.9336], ["O", 0.9002, 0.0411, 0.1249], ["O", 0.361, 0.6098, 0.6565], ["O", 0.2591, 0.1528, 0.3929], ["Ga", 0.6263, 0.3919, 0.4467], ["O", 0.4604, 0.9336, 0.9989], ["O", 0.3, 0.8073, 0.4819], ["Ga", 0.9573, 0.1029, 0.2542], ["O", 0.7769, 0.076, 0.7367], ["O", 0.0201, 0.9986, 0.8036], ["O", 0.5288, 0.1759, 0.3876], ["O", 0.5492, 0.9625, 0.7534], ["O", 0.6691, 0.0374, 0.511], ["O", 0.3894, 0.359, 0.0506], ["O", 0.0398, 0.1292, 0.9777], ["Nb", 0.0218, 0.9717, 0.9856], ["O", 0.0826, 0.1864, 0.2105], ["O", 0.9687, 0.9878, 0.3532], ["O", 0.9572, 0.7737, 0.7378], ["Ga", 0.5108, 0.5894, 0.5825], ["Nb", 0.5226, 0.8687, 0.1242], ["Ga", 0.3877, 0.2562, 0.3886], ["O", 0.0025, 0.6657, 0.3554], ["O", 0.0496, 0.834, 0.4645], ["O", 0.198, 0.6548, 0.8588], ["Nb", 0.8648, 0.9372, 0.7729], ["O", 0.6852, 0.372, 0.2891], ["O", 0.8771, 0.2221, 0.326], ["O", 0.1205, 0.684, 0.6228], ["Nb", 0.7167, 0.1459, 0.6029]]}, "run_times": ["r²SCAN and HSE06 on the channel's crystal in our DFT code (8 atoms): 26 s on 16 vCPUs (Intel Xeon).", "melt, quench and vibrations of the glass with PET-MAD, 6 runs (110 atoms): 2,118 to 2,703 s each on 4 vCPUs (AMD EPYC).", "r²SCAN relaxation of the glass in our DFT code, 6 runs (110 atoms): 186 to 774 s each on 16 vCPUs (AMD EPYC, Intel Xeon).", "levels of the glass in our DFT code, once with HSE06 and twice with dielectric-dependent PBE0, 6 runs (110 atoms): 382 to 676 s each on 16 vCPUs (AMD EPYC, Intel Xeon).", "melt and quench of the insulator on the channel with PET-MAD, 10 runs (226 atoms): 1,170 to 1,591 s each on 16 vCPUs (AMD EPYC).", "r²SCAN relaxation of the stack in our DFT code, 10 runs (226 atoms): 183 to 488 s each on 16 vCPUs (AMD EPYC, Intel Xeon)."]}